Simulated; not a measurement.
{"formula": "Ta5W4Ru", "space_group": "P4/mmm", "property": "Bader charges", "method": {"name": "r²SCAN, with Bader's analysis of the density", "program": "our DFT code", "known_error": "In our tests on over 100 crystals, our DFT code's and VASP's mean charges of an element differed by 0.01 e in the median, and by about 0.3 e at most, in perchlorates, where our DFT code's match a calculation with all the electrons."}, "notes": ["Sites are numbered by element in the order of the structure's list, and are given only where an element's atoms differ by 0.05 e or more.", "A Bader charge is not an oxidation state: in a salt it's usually smaller, and in an alloy it also counts how the atoms share the space.", "Our own script averages the atoms' charges, and gives any maximum of the density on a bond between two like atoms of a non-metal or metalloid to those atoms.", "Electrons between the atoms, as in an electride, count as an atom's unless the density has a maximum there.", "The values leave out spin–orbit coupling."], "structure": {"cell": {"a": 3.209, "c": 16.104}, "sites": [["Ta", "1a", 0, 0, 0], ["Ta", "2g", 0, 0, 0.202], ["Ta", "2g", 0, 0, 0.401], ["W", "2h", 0.5, 0.5, 0.1005], ["W", "2h", 0.5, 0.5, 0.3024], ["Ru", "1d", 0.5, 0.5, 0.5]], "relaxed_in": "r²SCAN", "starting_structure": "a calculated one from the Open Quantum Materials Database"}, "values": {"mean_charges_e": {"Ta": 0.81, "W": -0.7, "Ru": -1.22}, "charges_of_unlike_sites_e": {"Ta1": 0.7, "Ta2": 0.72, "Ta3": 0.94}, "mean_basin_volumes_Å3": {"Ta": 14.4, "W": 18.7, "Ru": 18.9}}, "ground_state": {"method": "r²SCAN", "program": "our DFT code", "energy_above_hull_meV_per_atom": 13, "magnetic_order": "none"}, "run_times": {"this_property": ["Our DFT code, r²SCAN single point with Bader charges (10 atoms, 512 k-points): 46 s on 4 vCPUs (AMD EPYC)."]}}